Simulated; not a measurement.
{"formula": "Ce2RhIn8", "space_group": "P4/mmm", "property": "Bader charges", "method": {"name": "r²SCAN, with Bader's analysis of the density", "program": "our DFT code", "known_error": "In our tests on over 100 crystals, our DFT code's and VASP's mean charges of an element differed by 0.01 e in the median, and by about 0.3 e at most, in perchlorates, where our DFT code's match a calculation with all the electrons."}, "notes": ["Sites are numbered by element in the order of the structure's list, and are given only where an element's atoms differ by 0.05 e or more.", "A Bader charge is not an oxidation state: in a salt it's usually smaller, and in an alloy it also counts how the atoms share the space.", "Our own script averages the atoms' charges, and gives any maximum of the density on a bond between two like atoms of a non-metal or metalloid to those atoms.", "Electrons between the atoms, as in an electride, count as an atom's unless the density has a maximum there.", "The remaining notes are on the crystal's structure and ground state.", "r²SCAN leaves the 4f electron of trivalent Ce at the Fermi level, which can make an insulator a metal. A partly filled 4f shell has several states in r²SCAN, and a calculation can end in one that is up to 0.1 eV per atom above the lowest.", "r²SCAN can give a metal moments that are too large, or that the real one lacks, and can choose the wrong order."], "structure": {"cell": {"a": 4.695, "c": 12.225}, "sites": [["Ce", "2g", 0, 0, 0.3073], ["Rh", "1a", 0, 0, 0], ["In", "2e", 0, 0.5, 0.5], ["In", "2h", 0.5, 0.5, 0.3059], ["In", "4i", 0, 0.5, 0.1201]], "relaxed_in": "r²SCAN", "starting_structure": "a measured one from the Crystallography Open Database"}, "values": {"mean_charges_e": {"Ce": 1.21, "Rh": -0.99, "In": -0.18}, "charges_of_unlike_sites_e": {"In1": -0.39, "In2": -0.42, "In3": 0.05}, "mean_basin_volumes_Å3": {"Ce": 22.4, "Rh": 21.8, "In": 25.4}}, "ground_state": {"method": "r²SCAN", "program": "our DFT code", "energy_above_hull_meV_per_atom": 0, "magnetic_order": "antiferromagnetic"}, "run_times": {"this_property": ["Our DFT code, r²SCAN single point with Bader charges (22 atoms, 192 k-points, spin-polarised): 88 s on 16 vCPUs (AMD EPYC)."]}}